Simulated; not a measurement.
{"formula": "HfCu2Ga2", "space_group": "P4/nmm", "property": "electric field gradients and quadrupole couplings", "method": {"name": "r²SCAN", "program": "dft", "known_error": "In our tests on 74 crystals, 83 quadrupole couplings of various elements lay typically 10% from the measured ones, and within 25% four times in five, though small ones can be far off."}, "notes": ["The gradients are for atoms at rest. Vzz is the tensor's principal value of largest size. A coupling is the size of eQVzz/h, for the isotope's tabulated quadrupole moment Q (Stone, IAEA, INDC(NDS)-0833, 2021). A site's number counts its element's sites in the structure's order.", "Spin–orbit coupling is left out, which can move the gradients at and beside Hf. In our tests it moved some heavy elements' by next to nothing, and Bi's in Bi₂Se₃ by over half."], "caution": "Some of these results are doubtful; see the notes after them.", "values": {"sites": {"Hf": {"Vzz_1e21_V_per_m2": 15.4, "asymmetry": 0.0, "isotope": "177Hf", "quadrupole_coupling_size_MHz": 1257, "highest_NQR_line_MHz": 269}, "Cu1": {"Vzz_1e21_V_per_m2": -0.27, "asymmetry": 0.0, "Vzz_axis": "along c", "isotope": "63Cu", "quadrupole_coupling_size_MHz": 1.46, "highest_NQR_line_MHz": 0.73}, "Cu2": {"Vzz_1e21_V_per_m2": 0.73, "asymmetry": 0.0, "Vzz_axis": "along c (towards a neighbouring Ga)", "isotope": "63Cu", "quadrupole_coupling_size_MHz": 3.88, "highest_NQR_line_MHz": 1.94}, "Ga1": {"Vzz_1e21_V_per_m2": -2.75, "asymmetry": 0.0, "isotope": "69Ga", "quadrupole_coupling_size_MHz": 11.4, "highest_NQR_line_MHz": 5.68}, "Ga2": {"Vzz_1e21_V_per_m2": -0.25, "asymmetry": 0.0, "isotope": "69Ga", "quadrupole_coupling_size_MHz": 1.02, "highest_NQR_line_MHz": 0.51}}}, "structure": {"origin_choice": 2, "cell": {"a": 3.826, "c": 10.314}, "sites": [["Hf", "2c", 0.25, 0.25, 0.2472], ["Cu", "2a", 0.75, 0.25, 0], ["Cu", "2c", 0.25, 0.25, 0.6421], ["Ga", "2b", 0.75, 0.25, 0.5], ["Ga", "2c", 0.25, 0.25, 0.8614]], "relaxed_in": "r²SCAN", "starting_structure": "a calculated one from the Alexandria database"}, "ground_state": {"method": "r²SCAN", "program": "dft", "energy_above_hull_meV_per_atom": 83, "magnetic_order": "none"}, "notes_on_the_results": {"notes": ["At Cu1, a coarser mesh of k-points changes the gradient by 7%.", "At Cu2, a coarser mesh of k-points changes the gradient by 5%.", "By Löwdin's projections, Cu1's d orbitals hold 9.69 electrons, and dxy + dx²−y² − (dxz + dyz)/2 − dz² is +0.03, with z along the axis of Vzz; Cu2's d orbitals hold 9.67 electrons, and dxy + dx²−y² − (dxz + dyz)/2 − dz² is +0.01, with z along the axis of Vzz. These counts move charge from anions to cations, so they compare only between sites with like neighbours, and to about 0.03 electron. A positive imbalance makes Vzz more positive, but uneven p orbitals, which aren't counted, often outweigh it.", "At Hf, Ga1 and Ga2, a coarser mesh of k-points may change the gradient by up to a quarter, or by 0.04 × 10²¹ V/m² where it is small."]}, "run_times": {"this_property": ["r²SCAN single point with electric field gradients (10 atoms, 2,560 k-points): 78 s on 16 vCPUs (Intel Xeon).", "r²SCAN single point with electric field gradients (10 atoms, 1,296 k-points): 1.8 min on 4 vCPUs (Intel Xeon).", "r²SCAN single point (10 atoms, 588 k-points): 86 s on 4 vCPUs (Intel Xeon).", "Together these used 34 vCPU-minutes."]}}